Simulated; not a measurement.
{"formula": "NiRh3Pt12", "space_group": "P4/mmm", "property": "orbital make-up of the electronic states", "method": {"name": "r²SCAN, with Löwdin's projections of the states", "program": "our DFT code", "known_error": "In our tests on 61 crystals, our DFT code and VASP agreed within 0.05 eV on a centre and 1 point on a share nine times in ten, but another choice of orbitals often changes a share by 10 to 60% of itself, and typically moves a centre by 0.1 eV, or by 0.3 for an early metal's d and 0.7 for a metal's p."}, "notes": ["Our DFT code projects the states on free atoms' orbitals, made orthogonal by Löwdin's method, and our own script averages over energy, so counts and shares are approximate.", "A shell's centre is the mean energy of the middle 80% of its filled states, over all its element's atoms, and its marks are the means around their 10% and 90% points. Its count includes its share of the bonds, so a formally empty shell has one too.", "Energies are from the Fermi level, and states are counted down to −12 eV. A shell may have gaps between its marks, so its centre is a mean and needn't be a level. Weight in a distant band can pull a mark far out, and the centre too.", "Densities of states are of both spins, and are converged to about 5%, except beside narrow peaks and in dips. Those at the Fermi level are averaged over about 0.1 eV, so beside a steep edge they take in its tail.", "The rest of the states lies in shells that aren't named, such as most elements' outer s, or in no orbital, as between the atoms. Most metals' empty p shells aren't projected on, so their neighbours' counts and shares take in part of that weight.", "These states are calculated without spin–orbit coupling, which would split Pt 5d.", "The remaining notes are on the crystal's structure and ground state.", "The magnetic orders were compared without spin–orbit coupling, which is strong on Rh, and can change which is lowest.", "r²SCAN can give a metal moments that are too large, or that the real one lacks, and can choose the wrong order."], "values": {"filled_shells": {"Ni 3d": {"electrons_per_atom": 8.7, "centre_eV": -2.06, "lower_mark_eV": -4.2, "upper_mark_eV": -0.5}, "Rh 4d": {"electrons_per_atom": 8.2, "centre_eV": -2.66, "lower_mark_eV": -5.8, "upper_mark_eV": -0.4}, "Pt 5d": {"electrons_per_atom": 8.9, "centre_eV": -3.63, "lower_mark_eV": -6.2, "upper_mark_eV": -0.8}}, "states_at_the_fermi_level_per_eV_per_atom": 1.29, "mean_states_per_eV_per_atom_in_ranges_from_the_fermi_level": {"−1.5 to 0 eV": 1.29, "−0.3 to 0 eV": 1.4, "0 to 0.3 eV": 1.29, "0 to 1.5 eV": 0.67}, "shares_at_the_fermi_level_percent": {"Pt 5d": 63, "Rh 4d": 25, "Ni 3d": 7, "the rest": 5}, "states_at_the_fermi_level_per_eV_per_atom_of_its_element": {"Ni 3d": 1.54, "Rh 4d": 1.68, "Pt 5d": 1.09}}, "structure": {"cell": {"a": 3.894, "c": 15.606}, "sites": [["Ni", "1a", 0, 0, 0], ["Rh", "1b", 0, 0, 0.5], ["Rh", "2g", 0, 0, 0.2487], ["Pt", "1c", 0.5, 0.5, 0], ["Pt", "1d", 0.5, 0.5, 0.5], ["Pt", "2h", 0.5, 0.5, 0.2477], ["Pt", "4i", 0, 0.5, 0.1219], ["Pt", "4i", 0, 0.5, 0.3742]], "relaxed_in": "r²SCAN", "starting_structure": "a calculated one from the Alexandria database"}, "ground_state": {"method": "r²SCAN", "program": "our DFT code", "energy_above_hull_meV_per_atom": 10, "magnetic_order": "ferromagnetic"}, "notes_on_the_results": {"notes": ["Within 1.5 eV of the Fermi level the density of states, per eV and atom and averaged over about 0.1 eV, is highest (1.43) at −0.25 eV. Within 1.5 eV of the Fermi level it is lowest (0.23) at +1.25 eV."]}, "run_times": {"this_property": ["Our DFT code, r²SCAN single point with density of states, 2 runs (16 atoms, 1,445-point k-mesh for the density of states, spin-polarised): 56 s (243 k-points) and 5.3 min (784 k-points) on 16 vCPUs."]}}